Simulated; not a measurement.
{"formula": "Sn2SeS3", "space_group": "P-1", "property": "relaxed structure and formation energy", "method": {"name": "r²SCAN+rVV10", "program": "dft", "known_error": "On layered crystals in our tests, it missed measured formation enthalpies by 0.08 eV per atom and volumes by 1.9% on average. Its competing phases and elements may have used any of our builds. Put on one zero, their energies agreed within 0.13 meV per atom in nine of ten, but about one magnetic run in fifty ended in another state."}, "notes": ["A learned potential took the relaxation's first steps, and DFT finished it. No distortion of lower symmetry was looked for, except any that an order of spins or orbitals brings, so the crystal may be unstable against one.", "The values with spin–orbit coupling rest on a further run, with no atom moved. All the others leave it out.", "The hull is built from a list of measured and predicted phases of these elements, in the same method. Most of those were relaxed by a learned potential and then loosely by DFT, which in a few left the potential's cell as it was.", "A label such as Sn1 counts that element's sites, in the structure's order.", "The formation energy is relative to grey Sn, trigonal Se and orthorhombic S₈.", "Our list of phases has no other structure of this formula, so none was compared."], "caution": "Some of these results are doubtful; see the notes after them.", "values": {"formation_energy_eV_per_atom": -0.494, "energy_above_hull_meV_per_atom": 8, "cohesive_energy_eV_per_atom": 3.64, "band_gap_eV": 1.1, "gap_is_direct": false, "least_direct_gap_eV": 1.22, "density_g_per_cm3": 4.71, "volume_Å3_per_atom": 24.24, "magnetic_order": "none", "formation_energy_with_spin_orbit_eV_per_atom": -0.489, "band_gap_with_spin_orbit_eV": 1.09, "least_direct_gap_with_spin_orbit_eV": 1.18, "dimensions_of_bonding": 2, "is_polar": false, "nearest_neighbours_Å": {"Sn–S": 2.57, "Sn–Se": 2.68}, "neighbours": {"Sn1": "5 S (3 at 2.58 and 2 at 2.59 Å) and 1 Se at 2.68 Å [SnS₅Se octahedron]", "Sn2": "4 S (2 at 2.57 and 2 at 2.58 Å) and 2 Se at 2.69 Å [SnS₄Se₂ octahedron]", "Se": "3 Sn (1 at 2.68 and 2 at 2.69 Å)", "S1": "3 Sn (2 at 2.58 and 1 at 2.59 Å)", "S2": "3 Sn (2 at 2.58 and 1 at 2.59 Å)", "S3": "3 Sn (2 at 2.57 and 1 at 2.58 Å)"}, "shortest_distances_of_other_pairs_Å": {"Sn–Sn": 3.67}, "lowest_mixture_of_other_formulas": [{"formula": "SnS2", "space_group": "P-3m1", "share_of_atoms": 0.75, "formation_energy_eV_per_atom": -0.521, "structure_is_from": "the Materials Project"}, {"formula": "SnSe2", "space_group": "P-3m1", "share_of_atoms": 0.25, "formation_energy_eV_per_atom": -0.443, "structure_is_from": "the Materials Project"}], "energy_above_that_mixture_meV_per_atom": 8}, "structure": {"cell": {"a": 6.5, "b": 7.401, "c": 7.402, "alpha": 60.02, "beta": 89.59, "gamma": 73.06}, "sites": [["Sn", "2i", 0.0007, 0.2488, 0.0018], ["Sn", "2i", -0.001, 0.2479, 0.5], ["Se", "2i", 0.2623, 0.4941, 0.3756], ["S", "2i", 0.2363, 0.0038, 0.8712], ["S", "2i", 0.2366, 0.5037, 0.872], ["S", "2i", 0.2374, 0.0038, 0.3722]], "relaxed_in": "r²SCAN+rVV10", "before_relaxation": {"source": "a calculated one from the Open Quantum Materials Database", "space_group": "P-1", "cell": {"a": 6.951, "b": 7.469, "c": 7.472, "alpha": 60.05, "beta": 87.46, "gamma": 71.62}, "sites": [["Sn", "2i", 0, 0.2492, 0.0012], ["Sn", "2i", 0.0008, 0.2474, 0.4996], ["Se", "2i", 0.251, 0.4921, 0.3691], ["S", "2i", 0.2243, 0.0018, 0.8642], ["S", "2i", 0.2237, 0.5019, 0.8645], ["S", "2i", 0.2248, 0.001, 0.3647]]}}, "notes_on_the_results": {"notes": ["Through its 1 Se and 5 S, Sn1 shares edges with 6 Sn. Through its 2 Se and 4 S, Sn2 shares edges with 6 Sn.", "The strongest bonds, judged by their lengths, form layers, and the shortest contact between those is Se–Se at 3.65 Å.", "No moments survive from a start with parallel spins.", "The band gap is indirect, from a point near k = (0.1, 0.38, −0.28) to the zone-boundary point k = (0.5, 0, 0). The least direct gap lies at Γ. Here k is in the reciprocal axes of the conventional cell.", "At its size, the gap in r²SCAN+rVV10 is typically 20 to 40% too narrow, by our tests, and can be under half the real one."]}, "run_times": {"relaxation_and_ground_state": ["The learned potential PET-MAD, first guess at the structure, which DFT may not use (12 atoms): 12 s on 4 vCPUs (AMD EPYC).", "r²SCAN+rVV10 single point (12 atoms, 36 k-points, spin-polarised): 9 s on 16 vCPUs (AMD EPYC).", "r²SCAN+rVV10 single point (12 atoms, 3×3×3 k-mesh): 12 s on 4 vCPUs (AMD EPYC).", "r²SCAN+rVV10 relaxation, 2 runs (12 atoms): 14 s (36 k-points, 7 steps) and 19 s (150 k-points, 4 steps) on 16 vCPUs (AMD EPYC).", "r²SCAN+rVV10 single point with band energies, 2 runs (12 atoms, 36 k-points): 10 s (bands at 155 k-points) and 10 s (bands at 60 k-points) on 16 vCPUs (AMD EPYC).", "r²SCAN+rVV10 single point with band energies (12 atoms, 36 k-points, bands at 15 k-points): 12 s on 4 vCPUs (AMD EPYC).", "r²SCAN+rVV10+SOC single point with band energies (12 atoms, 3×3×3 k-mesh, bands at 13 k-points): 11 s on 16 vCPUs (AMD EPYC).", "Together these used 22 vCPU-minutes."]}}